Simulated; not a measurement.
{"formula": "LiCO2Br", "space_group": "Pmmn", "property": "spin–orbit splittings at the band edges", "method": {"name": "r²SCAN with spin–orbit coupling", "program": "dft", "known_error": "In our tests on 11 semiconductors with no atom heavier than tellurium, r²SCAN's split-off energies were typically 5% under the measured ones (in Carrier and Wei, arXiv:cond-mat/0403409), while its gaps are usually too narrow, and its spin splittings have had only one test against measurement (Sakano et al., arXiv:1205.3005)."}, "notes": ["The bands, and so the gap, were made self-consistent with spin–orbit coupling, with no atom moved.", "The crystal has an inversion, which with time reversal keeps every level twofold, so no band's spins are split.", "Coordinates of k are in the reciprocal axes of the conventional cell.", "The remaining notes are on the crystal's structure and ground state.", "The gap in r²SCAN+rVV10 is typically 20 to 30% too narrow, by our tests."], "structure": {"origin_choice": 2, "cell": {"a": 4.983, "b": 5.242, "c": 6.595}, "sites": [["Li", "2a", 0.25, 0.25, 0.1072], ["C", "2b", 0.25, 0.75, 0.6142], ["O", "4f", 0.5173, 0.25, 0.3862], ["Br", "2b", 0.25, 0.75, 0.0997]], "relaxed_in": "r²SCAN+rVV10", "starting_structure": "a calculated one from the Alexandria database"}, "values": {"r²SCAN_gap_without_the_coupling_eV": 4.95, "r²SCAN_gap_with_the_coupling_eV": 4.88, "valence_top_at": "near k = (0.38, 0.5, 0)", "conduction_bottom_at": "Γ", "valence_spin_splitting_meV": 0, "valence_spin_splitting_coefficient_α_eV_Å": 0, "conduction_spin_splitting_meV": 0, "conduction_spin_splitting_coefficient_α_eV_Å": 0}, "ground_state": {"method": "r²SCAN+rVV10", "program": "dft", "energy_above_hull_meV_per_atom": 47, "magnetic_order": "none"}, "notes_on_the_results": {"notes": ["Without the coupling, neither edge is a threefold level that lies clear of the other bands, so no split-off energy is given.", "The remaining notes are on the crystal's structure and ground state.", "The crystal's relaxation began in space group P2_1/m with 10 atoms in the primitive cell, and ended within 0.03 Å of the higher symmetry of space group Pmmn."]}, "run_times": {"this_property": ["r²SCAN single point, 2 runs (10 atoms): 7 s (60 k-points) and 11 s (200 k-points) on 4 vCPUs (Intel Xeon).", "r²SCAN single point with band energies (10 atoms, 60 k-points, bands at 127 k-points): 8 s on 16 vCPUs (Intel Xeon).", "r²SCAN single point with band energies (10 atoms, 60 k-points, bands at 36 k-points): 13 s on 4 vCPUs (Intel Xeon).", "r²SCAN+SOC single point with band energies (10 atoms, 60 k-points, with a search for the band edges over many further k-points): 9 s on 16 vCPUs (Intel Xeon).", "Together these used 6.6 vCPU-minutes."]}}